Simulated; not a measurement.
{"material": "NbZn₃ on ZnO(10-10)", "family": "contacts to zinc oxide and gallium oxide", "design": {"semiconductor": "ZnO", "face": "(10-10)", "contact": "NbZn3"}, "name": "NbZn₃ on ZnO(10-10)", "semiconductor": "ZnO", "semiconductor_face": "(10-10)", "contact": "NbZn3", "contact_structure": "relaxed from COD 2310977", "contact_space_group": "Pm-3m", "spin": "none, so any magnetic order is left out", "terminating_element": null, "segregated_element": null, "method": "Periodic cells of alternating semiconductor and contact, each with two interfaces and its own orientation of the contact, which takes the strain. The learned potential PET-MAD chose each cell's endings and arrangement. Our DFT code then relaxed all but the semiconductor's middle in r²SCAN (PAW, 480 eV). A barrier joins r²SCAN's Fermi level to the bulk's HSE06 band edges through the electrostatic potential in that middle, with spin–orbit coupling in the valence edge. It and the interface energy are means of the cell's two interfaces. The interface energy is against the bulk semiconductor and the strained contact, whose strain energy is the learned potential's, at the chemical potentials given, which are in the middle of any range that is left free, and against the pure element for any added atoms. That with no reservoir has each cell at the potentials that favour it least, of those that the two crystals allow. A relaxation has settled once its forces are under 0.12 eV/Å and the next step promises under 0.03 eV, or once they are under 0.35 eV/Å and two steps have gained under 0.03 eV.", "check_against_measurements": {"summary": "This method failed its comparison with measurements on such contacts. Against published electron barriers of 28 contacts on ZnO and β-Ga₂O₃, it was 0.57 eV off (root mean square), and 0.28 eV too low on average. The difference between two contacts was 0.75 eV off, which is worse than the 0.25 eV of predicting none, as it makes barriers vary with the metal far more than measured ones do. Compounds and interface energies are unchecked. That comparison came before the search was made to favour stoichiometric faces, and a rerun of most of its cases was still worse than predicting none. The calculated gaps of ZnO and β-Ga₂O₃ are only 2.50 and 4.19 eV, against a measured 3.35 (as quoted in Allen's thesis, University of Canterbury, 2008) and 4.88 (as quoted by Mock et al., Physical Review B 96, 245205, 2017), so hole barriers are probably too low. So these values are this method's, and aren't known to be a real contact's.", "properties": {}}, "notes": ["with one cell, the barrier is that of the arrangement found, and another search could give a different one", "every interface is clean and at 0 K; the search lets the outer 3 to 4 Å of each crystal mix, which for a reactive metal can take up most or all of the contact, as that may be only 11 Å thick", "the search is short and can miss the lowest arrangement, and the barriers have no image lowering or band bending", "the k-mesh is shifted to leave out the zone's centre, so states at a band's very edge aren't sampled; a negative barrier means that the Fermi level lies in the band, and its size is rough", "VASP supplied the band edges' small steps from the k-mesh to the true extrema, and the spin–orbit shift", "in choosing the cells, any more or less O than a stoichiometric face has was priced at whichever end of the semiconductor's range of chemical potentials favours it least"], "caution": "Some of these results are doubtful; see the notes after them.", "electron_barrier_eV": -0.03, "hole_barrier_eV": 2.53, "hse06_band_gap_eV": 2.5, "interface_energy_J_per_m2": 1.47, "interface_energy_with_no_reservoir_J_per_m2": 1.49, "values_are": "means over the cells", "cells_without_a_result": 0, "barrier_standard_error_eV": 0.27, "barrier_standard_error_is": "from the 0.27 eV by which such a contact's cells usually scatter", "chemical_potentials_against_the_elements_eV": {"Zn": -0.14, "O": -3.14, "Nb": -0.41}, "cells": [{"contact_face": "(111)", "contact_strains_percent": [1.7, -5.3], "area_angstrom2": 50.8, "formula": "Nb11O51Zn83", "electron_barrier_eV": -0.03, "hole_barrier_eV": 2.53, "interface_energy_J_per_m2": 1.47, "k_mesh": [6, 4, 1], "largest_force_eV_per_angstrom": 0.102, "relaxation_settled": true, "thickest_mixed_layer_angstrom": 0.0, "contact_atoms": 43, "contact_atoms_over_3.6_angstrom_from_the_semiconductors": 27, "structure_from_the_learned_potential": {"lattice_angstrom": [[0.0, 5.226, 0.0], [-9.716, 0.0, 0.0], [-3.345, -2.268, 36.911]], "species": ["Zn", "Zn", "Zn", "Zn", "Nb", "Zn", "Zn", "Nb", "Zn", "Zn", "Zn", "Zn", "Nb", "Zn", "Zn", "O", "O", "O", "Zn", "O", "O", "Zn", "Zn", "Zn", "O", "Zn", "O", "Zn", "O", "O", "Zn", "O", "Zn", "O", "O", "Zn", "Zn", "O", "O", "O", "Zn", "Zn", "Zn", "Zn", "O", "Zn", "O", "Zn", "O", "Zn", "O", "Zn", "O", "Zn", "O", "Zn", "O", "Zn", "O", "Zn", "O", "Zn", "O", "Zn", "O", "Zn", "O", "Zn", "O", "Zn", "O", "Zn", "O", "Zn", "O", "Zn", "O", "Zn", "O", "Zn", "O", "Zn", "O", "Zn", "O", "Zn", "O", "Zn", "O", "Zn", "O", "Zn", "Zn", "Zn", "O", "O", "O", "O", "Zn", "O", "O", "Zn", "Zn", "Zn", "O", "Zn", "Zn", "O", "O", "O", "O", "Zn", "Zn", "O", "Zn", "Nb", "Nb", "Zn", "Zn", "Zn", "Zn", "Nb", "Zn", "Zn", "Zn", "Zn", "Zn", "Nb", "Zn", "Zn", "Zn", "Zn", "Zn", "Nb", "Nb", "Zn", "Zn", "Zn", "Zn", "Zn", "Zn", "Nb", "Nb", "Zn", "Zn"], "cartesian_positions_angstrom": [[-8.094, 2.952, -15.838], [-3.357, 0.434, -15.728], [-5.668, 4.402, -15.543], [-1.023, 4.395, -15.484], [-8.185, 0.34, -15.567], [-5.733, 1.688, -15.48], [-0.917, 1.738, -15.385], [-3.344, 3.03, -14.935], [-6.747, 3.176, -13.781], [-9.343, 3.309, -13.734], [-9.604, 0.602, -13.191], [-6.666, 0.456, -13.186], [-3.238, 0.413, -13.16], [-1.862, 2.949, -12.478], [-4.617, 2.924, -12.424], [-4.845, 0.517, -12.149], [-1.648, 0.564, -12.126], [-8.124, 0.701, -11.849], [-7.956, 2.668, -11.806], [-1.628, 3.191, -10.469], [-4.849, 3.186, -10.439], [-1.605, 5.143, -10.199], [-4.88, 5.146, -10.201], [-8.108, 5.206, -10.059], [-8.093, 3.244, -10.02], [-3.229, 2.571, -9.438], [-3.243, 0.589, -9.377], [-0.101, 2.581, -9.324], [-0.064, 0.61, -9.267], [-6.426, 0.607, -9.273], [-6.375, 2.578, -9.29], [-3.237, 3.212, -7.573], [-3.24, 5.198, -7.47], [-0.033, 3.222, -7.474], [-6.446, 3.225, -7.454], [-0.019, 5.197, -7.385], [-6.464, 5.2, -7.385], [-8.1, 0.624, -6.532], [-4.83, 0.62, -6.529], [-1.652, 0.619, -6.528], [-8.103, 2.608, -6.549], [-1.652, 2.596, -6.534], [-4.818, 2.597, -6.53], [-4.855, 0.0, -4.646], [-4.853, 3.246, -4.685], [-1.623, -0.001, -4.645], [-1.624, 3.244, -4.688], [-8.097, -0.001, -4.645], [-8.098, 3.245, -4.689], [-6.478, 2.62, -3.74], [-6.478, 0.64, -3.74], [-3.239, 2.62, -3.74], [-3.239, 0.64, -3.74], [0.0, 2.62, -3.74], [0.0, 0.64, -3.74], [-3.239, 0.008, -1.87], [-3.239, 3.253, -1.87], [0.0, 0.008, -1.87], [0.0, 3.253, -1.87], [-6.478, 0.008, -1.87], [-6.478, 3.253, -1.87], [-4.858, 2.62, -0.935], [-4.858, 0.64, -0.935], [-1.619, 2.62, -0.935], [-1.619, 0.64, -0.935], [-8.097, 2.62, -0.935], [-8.097, 0.64, -0.935], [-1.619, 0.008, 0.935], [-1.619, 3.253, 0.935], [-8.097, 0.008, 0.935], [-8.097, 3.253, 0.935], [-4.858, 0.008, 0.935], [-4.858, 3.253, 0.935], [-3.239, 2.62, 1.87], [-3.239, 0.64, 1.87], [0.0, 2.62, 1.87], [0.0, 0.64, 1.87], [-6.478, 2.62, 1.87], [-6.478, 0.64, 1.87], [0.0, 0.008, 3.74], [0.0, 3.253, 3.74], [-6.478, 0.008, 3.74], [-6.478, 3.253, 3.74], [-3.239, 0.008, 3.74], [-3.239, 3.253, 3.74], [-1.62, 2.62, 4.659], [-1.62, 0.638, 4.684], [-8.101, 2.618, 4.652], [-8.1, 0.639, 4.675], [-4.854, 2.618, 4.653], [-4.854, 0.638, 4.676], [-8.132, 5.214, 6.514], [-4.82, 5.213, 6.516], [-1.622, 5.214, 6.524], [-1.622, 3.237, 6.548], [-8.127, 3.235, 6.543], [-4.827, 3.233, 6.546], [-6.476, 0.62, 7.401], [-6.478, 2.595, 7.38], [-0.016, 0.619, 7.502], [-3.223, 0.616, 7.512], [-0.019, 2.604, 7.484], [-3.22, 2.601, 7.49], [-6.469, 5.196, 9.206], [-6.48, 3.229, 9.261], [-0.074, 5.216, 9.34], [-3.162, 5.211, 9.353], [-0.058, 3.231, 9.378], [-3.192, 3.224, 9.391], [-8.083, 0.684, 10.151], [-4.867, 0.655, 10.171], [-4.878, 2.742, 10.318], [-8.09, 2.768, 10.325], [-1.613, 0.641, 10.416], [-1.618, 2.637, 10.536], [-7.769, 0.38, 12.103], [-5.217, 0.461, 12.147], [-1.604, 4.964, 12.153], [-6.488, 3.016, 12.399], [-3.676, 3.222, 12.463], [-9.293, 3.207, 12.467], [-1.7, 3.405, 14.359], [-9.058, 1.943, 14.501], [-8.989, 4.678, 14.543], [-4.133, 2.006, 14.557], [-1.744, 0.785, 14.529], [-4.187, 4.641, 14.583], [-6.566, 0.854, 14.645], [-6.606, 3.486, 14.785], [-0.15, 3.365, 16.73], [-4.973, 0.767, 16.863], [-2.581, 4.688, 16.745], [-7.466, 2.092, 16.894], [-0.128, 0.749, 16.844], [-5.017, 3.375, 16.937], [-2.564, 2.09, 16.775], [-7.424, 4.722, 16.924], [-8.277, 0.773, 19.208], [-3.467, 3.381, 19.174], [-1.0, 2.067, 19.038], [-5.871, 4.718, 19.217], [-8.338, 3.394, 19.067], [-3.43, 0.769, 19.073], [-1.025, 4.634, 19.018], [-5.891, 2.049, 19.186]]}, "structure_relaxed_in_r2scan": {"lattice_angstrom": [[0.0, 5.226, 0.0], [-9.716, 0.0, 0.0], [-3.308, -2.261, 36.902]], "species": ["Zn", "Zn", "Zn", "Zn", "Nb", "Zn", "Zn", "Nb", "Zn", "Zn", "Zn", "Zn", "Nb", "Zn", "Zn", "O", "O", "O", "Zn", "O", "O", "Zn", "Zn", "Zn", "O", "Zn", "O", "Zn", "O", "O", "Zn", "O", "Zn", "O", "O", "Zn", "Zn", "O", "O", "O", "Zn", "Zn", "Zn", "Zn", "O", "Zn", "O", "Zn", "O", "Zn", "O", "Zn", "O", "Zn", "O", "Zn", "O", "Zn", "O", "Zn", "O", "Zn", "O", "Zn", "O", "Zn", "O", "Zn", "O", "Zn", "O", "Zn", "O", "Zn", "O", "Zn", "O", "Zn", "O", "Zn", "O", "Zn", "O", "Zn", "O", "Zn", "O", "Zn", "O", "Zn", "O", "Zn", "Zn", "Zn", "O", "O", "O", "O", "Zn", "O", "O", "Zn", "Zn", "Zn", "O", "Zn", "Zn", "O", "O", "O", "O", "Zn", "Zn", "O", "Zn", "Nb", "Nb", "Zn", "Zn", "Zn", "Zn", "Nb", "Zn", "Zn", "Zn", "Zn", "Zn", "Nb", "Zn", "Zn", "Zn", "Zn", "Zn", "Nb", "Nb", "Zn", "Zn", "Zn", "Zn", "Zn", "Zn", "Nb", "Nb", "Zn", "Zn"], "cartesian_positions_angstrom": [[-8.068, 2.972, -15.805], [-3.34, 0.428, -15.743], [-5.693, 4.402, -15.523], [-1.023, 4.431, -15.428], [-8.188, 0.363, -15.557], [-5.745, 1.696, -15.474], [-0.917, 1.755, -15.362], [-3.355, 3.029, -15.006], [-6.73, 3.169, -13.74], [-9.311, 3.336, -13.7], [-9.598, 0.654, -13.199], [-6.68, 0.473, -13.206], [-3.26, 0.432, -13.181], [-1.839, 2.953, -12.535], [-4.627, 2.944, -12.431], [-4.854, 0.521, -12.152], [-1.667, 0.564, -12.147], [-8.134, 0.695, -11.846], [-7.917, 2.665, -11.787], [-1.637, 3.197, -10.48], [-4.831, 3.196, -10.419], [-1.606, 5.154, -10.243], [-4.88, 5.161, -10.228], [-8.111, 5.197, -10.074], [-8.092, 3.24, -9.985], [-3.217, 2.575, -9.447], [-3.24, 0.594, -9.375], [-0.111, 2.582, -9.347], [-0.075, 0.612, -9.271], [-6.423, 0.612, -9.272], [-6.363, 2.583, -9.298], [-3.234, 3.214, -7.564], [-3.238, 5.199, -7.489], [-0.039, 3.222, -7.47], [-6.44, 3.227, -7.442], [-0.023, 5.197, -7.408], [-6.462, 5.201, -7.402], [-8.101, 0.624, -6.535], [-4.828, 0.619, -6.527], [-1.651, 0.618, -6.524], [-8.105, 2.609, -6.564], [-1.651, 2.595, -6.538], [-4.815, 2.596, -6.534], [-4.854, -0.001, -4.655], [-4.852, 3.246, -4.677], [-1.623, -0.002, -4.654], [-1.624, 3.244, -4.68], [-8.097, -0.002, -4.658], [-8.098, 3.244, -4.687], [-6.478, 2.62, -3.74], [-6.478, 0.64, -3.74], [-3.239, 2.62, -3.74], [-3.239, 0.64, -3.74], [0.0, 2.62, -3.74], [0.0, 0.64, -3.74], [-3.239, 0.008, -1.87], [-3.239, 3.253, -1.87], [0.0, 0.008, -1.87], [0.0, 3.253, -1.87], [-6.478, 0.008, -1.87], [-6.478, 3.253, -1.87], [-4.858, 2.62, -0.935], [-4.858, 0.64, -0.935], [-1.619, 2.62, -0.935], [-1.619, 0.64, -0.935], [-8.097, 2.62, -0.935], [-8.097, 0.64, -0.935], [-1.619, 0.008, 0.935], [-1.619, 3.253, 0.935], [-8.097, 0.008, 0.935], [-8.097, 3.253, 0.935], [-4.858, 0.008, 0.935], [-4.858, 3.253, 0.935], [-3.239, 2.62, 1.87], [-3.239, 0.64, 1.87], [0.0, 2.62, 1.87], [0.0, 0.64, 1.87], [-6.478, 2.62, 1.87], [-6.478, 0.64, 1.87], [0.0, 0.008, 3.74], [0.0, 3.253, 3.74], [-6.478, 0.008, 3.74], [-6.478, 3.253, 3.74], [-3.239, 0.008, 3.74], [-3.239, 3.253, 3.74], [-1.619, 2.619, 4.672], [-1.619, 0.637, 4.677], [-8.102, 2.616, 4.663], [-8.101, 0.637, 4.669], [-4.853, 2.616, 4.663], [-4.854, 0.637, 4.669], [-8.134, 5.212, 6.523], [-4.821, 5.211, 6.523], [-1.619, 5.21, 6.528], [-1.621, 3.234, 6.549], [-8.135, 3.234, 6.541], [-4.825, 3.232, 6.542], [-6.477, 0.619, 7.384], [-6.481, 2.591, 7.389], [-0.019, 0.616, 7.502], [-3.219, 0.614, 7.502], [-0.022, 2.601, 7.513], [-3.22, 2.598, 7.51], [-6.474, 5.208, 9.215], [-6.484, 3.241, 9.241], [-0.074, 5.21, 9.356], [-3.159, 5.202, 9.354], [-0.065, 3.226, 9.393], [-3.191, 3.219, 9.392], [-8.092, 0.681, 10.126], [-4.853, 0.649, 10.13], [-4.887, 2.731, 10.302], [-8.084, 2.763, 10.32], [-1.618, 0.621, 10.427], [-1.626, 2.618, 10.57], [-7.738, 0.446, 12.108], [-5.242, 0.505, 12.125], [-1.623, 4.94, 12.177], [-6.465, 3.014, 12.374], [-3.698, 3.189, 12.474], [-9.236, 3.199, 12.506], [-1.7, 3.385, 14.361], [-9.03, 1.959, 14.545], [-8.978, 4.689, 14.537], [-4.136, 2.006, 14.578], [-1.756, 0.757, 14.54], [-4.195, 4.66, 14.555], [-6.546, 0.861, 14.653], [-6.641, 3.486, 14.743], [-0.141, 3.38, 16.747], [-4.995, 0.783, 16.889], [-2.6, 4.691, 16.763], [-7.471, 2.11, 16.888], [-0.151, 0.762, 16.836], [-5.021, 3.392, 16.916], [-2.576, 2.096, 16.799], [-7.426, 4.746, 16.905], [-8.28, 0.791, 19.198], [-3.463, 3.393, 19.163], [-0.997, 2.081, 19.041], [-5.866, 4.733, 19.188], [-8.313, 3.412, 19.084], [-3.432, 0.783, 19.129], [-1.028, 4.644, 19.012], [-5.878, 2.056, 19.166]]}}], "notes_on_the_results": {"notes": ["at electron barriers under 0.37 eV the Fermi level is inside r²SCAN's own conduction band, whose electrons may hold the barrier up"]}, "run_times": ["structure search with the learned potential PET-MAD (145 atoms): 756 s on 16 vCPUs (AMD EPYC).", "r²SCAN relaxation in our DFT code (145 atoms): 140 s on 16 vCPUs (AMD EPYC).", "r²SCAN single point in our DFT code (145 atoms): 750 s on 16 vCPUs (AMD EPYC)."]}